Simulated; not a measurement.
{"formula": "Mn2CuAl3", "space_group": "Cmmm", "property": "relaxed structure and formation energy", "method": {"name": "r²SCAN", "program": "dft", "known_error": "On magnetic metals in our tests, it missed measured formation enthalpies by 0.08 eV per atom and volumes by 2% on average. Its competing phases and elements may have used any of our builds. Put on one zero, their energies agreed within 0.13 meV per atom in nine of ten, but about one magnetic run in fifty ended in another state."}, "notes": ["A learned potential took the relaxation's first steps, and DFT finished it. No distortion of lower symmetry was looked for, except any that an order of spins or orbitals brings, so the crystal may be unstable against one.", "The hull is built from a list of measured and predicted phases of these elements, in the same method. Most of those were relaxed by a learned potential and then loosely by DFT, which in a few left the potential's cell as it was.", "In our tests the cohesive energies of 22 transition metals missed by 0.4 eV per atom on average, and a compound carries its elements' errors in proportion.", "The states at the Fermi level are averaged over about 0.1 eV.", "A label such as Al1 counts that element's sites, in the structure's order.", "The formation energy is relative to antiferromagnetic δ-Mn (lower in r²SCAN than its usual form), fcc Cu and fcc Al.", "r²SCAN can give a metal moments that are too large, or that the real one lacks, and can choose the wrong order.", "r²SCAN's large moments on Mn made several metals' volumes over 5% too large in our tests."], "caution": "Some of these results are doubtful; see the notes after them.", "structure": {"cell": {"a": 3.873, "b": 11.742, "c": 3.561}, "sites": [["Mn", "4i", 0, 0.3339, 0], ["Cu", "2a", 0, 0, 0], ["Al", "2c", 0.5, 0, 0.5], ["Al", "4j", 0, 0.1667, 0.5]], "relaxed_in": "r²SCAN", "before_relaxation": {"source": "a calculated one from the Alexandria database", "space_group": "Cmmm", "cell": {"a": 4.271, "b": 12.878, "c": 2.862}, "sites": [["Mn", "4i", 0, 0.3307, 0], ["Cu", "2a", 0, 0, 0], ["Al", "2c", 0.5, 0, 0.5], ["Al", "4j", 0, 0.1656, 0.5]]}}, "values": {"formation_energy_eV_per_atom": -0.288, "energy_above_hull_meV_per_atom": 9, "cohesive_energy_eV_per_atom": 3.81, "band_gap_eV": 0.0, "states_at_fermi_level_per_eV_per_atom": 0.3, "unenhanced_sommerfeld_coefficient_mJ_per_K2_per_mol_of_atoms": 0.72, "density_g_per_cm3": 5.22, "volume_Å3_per_atom": 13.5, "magnetic_order": "antiferromagnetic", "kind_of_order_is_decided_in_this_method": false, "net_moment_μB_per_formula_unit": 0.0, "dimensions_of_bonding": 3, "is_polar": false, "nearest_neighbours_Å": {"Cu–Al": 2.63, "Mn–Al": 2.63}, "neighbours": {"Mn": "8 Al (4 at 2.63, 2 at 2.64 and 2 at 2.65 Å), 2 Cu at 2.75 Å and 2 Mn at 2.76 Å [cuboctahedron]", "Cu": "8 Al (4 at 2.63 and 4 at 2.65 Å) and 4 Mn at 2.75 Å [cuboctahedron]", "Al1": "4 Cu at 2.63 Å, 4 Mn at 2.64 Å and 4 Al at 2.75 Å [cuboctahedron]", "Al2": "6 Mn (4 at 2.63 and 2 at 2.65 Å), 2 Cu at 2.65 Å and 4 Al at 2.75 Å [cuboctahedron]"}, "shortest_distances_of_other_pairs_Å": {"Cu–Cu": 3.56}, "lowest_mixture_of_other_formulas": [{"formula": "MnCuAl2", "space_group": "P4/mmm", "share_of_atoms": 0.667, "formation_energy_eV_per_atom": -0.283, "structure_is_from": "the Materials Project"}, {"formula": "MnAl", "space_group": "P4/mmm", "share_of_atoms": 0.333, "formation_energy_eV_per_atom": -0.324, "structure_is_from": "the Materials Project"}], "energy_above_that_mixture_meV_per_atom": 9}, "notes_on_the_results": {"notes": ["The crystal's relaxation moved far from the starting structure.", "Another structure of this formula, one built by analogy with a form of Co₂CuAl₃, in space group P4/mmm, lies 6 meV per atom below the crystal. That structure has a formation energy of −0.294 eV per atom and 13.5 Å³ per atom, and is listed with 6 atoms in its primitive cell. On its own mesh of k-points, that structure's gap is zero in r²SCAN.", "The magnetic order is undecided, since the lowest states are too close to rank with confidence.", "In its magnetic order, a distortion shifts atoms by up to 0.01 Å, which is averaged out in the structure that is given."]}, "run_times": {"relaxation_and_ground_state": ["The learned potential PET-OMat, first guess at the structure, which DFT may not use (6 atoms): 10 s on 4 vCPUs (AMD EPYC).", "r²SCAN single point, 26 runs (spin-polarised): from 3 s (6 atoms, 120 k-points) to 40 s (24 atoms, 160 k-points, light settings) on 4 vCPUs, summing to 7.9 min.", "r²SCAN single point (24 atoms, 300 k-points, spin-polarised): 3 s on one H100 GPU.", "r²SCAN relaxation, 6 runs (spin-polarised): from 10 s (6 atoms, 448 k-points, 5 steps) to 81 s (6 atoms, 448 k-points, 7 steps) on 4 vCPUs, summing to 3.5 min.", "r²SCAN relaxation (24 atoms, 180 k-points, spin-polarised, 6 steps): 18 s on 16 vCPUs (AMD EPYC).", "r²SCAN single point (12 atoms, 270 k-points, spin-polarised, light settings): 28 s on 4 vCPUs (AMD EPYC 9R45).", "r²SCAN single point with band energies (24 atoms, 300 k-points, bands at 150 k-points, spin-polarised): 4 s on one H100 GPU.", "Together these used 53 vCPU-minutes and 8 s of an H100."]}}